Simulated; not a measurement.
{"formula": "Sn6TaOF15", "space_group": "Cc", "property": "relaxed structure and formation energy", "method": {"name": "r²SCAN", "program": "dft", "known_error": "On oxides and halides in our tests, it missed measured formation enthalpies by 0.07 eV per atom and volumes by 1% on average. Its competing phases and elements may have used any of our builds. Put on one zero, their energies agreed within 0.13 meV per atom in nine of ten, but about one magnetic run in fifty ended in another state."}, "notes": ["A learned potential took the relaxation's first steps, and DFT finished it. No distortion of lower symmetry was looked for, except any that an order of spins or orbitals brings, so the crystal may be unstable against one.", "The values with spin–orbit coupling rest on a further run, with no atom moved. All the others leave it out.", "The hull is built from a list of measured and predicted phases of these elements, in the same method. Most of those were relaxed by a learned potential and then loosely by DFT, which in a few left the potential's cell as it was.", "In our tests the cohesive energies of 22 transition metals missed by 0.4 eV per atom on average, and a compound carries its elements' errors in proportion.", "A label such as Sn1 counts that element's sites, in the structure's order.", "Our list of phases has no other structure of this formula, so none was compared.", "In a wide-gap oxide of Ti, V, Nb, Ta, Mo or W, the gap in r²SCAN is typically 0 to 15% below the measured edge of absorption, by our tests."], "structure": {"cell": {"a": 18.861, "b": 8.009, "c": 10.88, "beta": 91.55}, "sites": [["Sn", "4a", 0, 0.0783, 0], ["Sn", "4a", 0.0602, 0.4172, 0.3469], ["Sn", "4a", 0.1297, 0.1861, 0.7277], ["Sn", "4a", 0.2817, 0.1798, 0.3982], ["Sn", "4a", 0.3563, 0.4077, 0.7776], ["Sn", "4a", 0.4143, 0.0757, 0.1255], ["Ta", "4a", 0.1992, 0.33, 0.0463], ["O", "4a", 0.1434, 0.3506, 0.9086], ["F", "4a", 0.0393, 0.3512, 0.7493], ["F", "4a", 0.0556, 0.1295, 0.5712], ["F", "4a", 0.0709, 0.0278, 0.8365], ["F", "4a", 0.149, 0.4971, 0.6338], ["F", "4a", 0.1433, 0.1655, 0.1283], ["F", "4a", 0.2629, 0.3235, 0.2031], ["F", "4a", 0.2591, 0.1565, -0.0154], ["F", "4a", 0.2689, 0.5054, 0.4999], ["F", "4a", 0.3402, 0.0226, 0.2904], ["F", "4a", 0.3567, 0.1315, 0.5491], ["F", "4a", 0.3672, 0.3497, 0.3619], ["F", "4a", 0.4248, 0.4954, 0.1531], ["F", "4a", 0.444, 0.3808, 0.9035], ["F", "4a", 0.4649, 0.1217, 0.7244], ["F", "4a", 0.4924, 0.0078, 0.4772]], "relaxed_in": "r²SCAN", "before_relaxation": {"source": "a guess, made by putting other elements into another crystal's structure, and relaxing or resizing it with learned potentials", "space_group": "Cc", "cell": {"a": 18.638, "b": 7.867, "c": 11.051, "beta": 90.85}, "sites": [["Sn", "4a", 0, 0.0755, 0], ["Sn", "4a", 0.0577, 0.4059, 0.3503], ["Sn", "4a", 0.132, 0.1866, 0.7296], ["Sn", "4a", 0.2796, 0.1801, 0.4056], ["Sn", "4a", 0.3544, 0.4, 0.7786], ["Sn", "4a", 0.4131, 0.079, 0.1313], ["Ta", "4a", 0.2, 0.3338, 0.0515], ["O", "4a", 0.153, 0.3434, 0.908], ["F", "4a", 0.04, 0.3488, 0.7635], ["F", "4a", 0.0545, 0.1377, 0.5736], ["F", "4a", 0.0736, 0.0202, 0.8383], ["F", "4a", 0.1404, 0.4934, 0.6249], ["F", "4a", 0.1412, 0.1634, 0.126], ["F", "4a", 0.2538, 0.338, 0.2164], ["F", "4a", 0.2687, 0.163, 0.0061], ["F", "4a", 0.2701, 0.4919, 0.516], ["F", "4a", 0.3383, 0.0188, 0.2956], ["F", "4a", 0.3559, 0.1354, 0.5544], ["F", "4a", 0.3657, 0.3501, 0.3613], ["F", "4a", 0.4233, 0.4978, 0.1546], ["F", "4a", 0.4434, 0.3739, 0.904], ["F", "4a", 0.4658, 0.1269, 0.7261], ["F", "4a", 0.4894, 0.0027, 0.4792]]}}, "values": {"formation_energy_eV_per_atom": -2.63, "energy_above_hull_meV_per_atom": 0, "cohesive_energy_eV_per_atom": 4.52, "band_gap_eV": 3.94, "gap_is_direct": true, "least_direct_gap_eV": 3.94, "density_g_per_cm3": 4.83, "volume_Å3_per_atom": 17.86, "magnetic_order": "none", "formation_energy_with_spin_orbit_eV_per_atom": -2.62, "band_gap_with_spin_orbit_eV": 3.87, "least_direct_gap_with_spin_orbit_eV": 3.87, "dimensions_of_bonding": 3, "is_polar": true, "nearest_neighbours_Å": {"Ta–O": 1.82, "Ta–F": 1.92, "Sn–F": 2.05}, "neighbours": {"Sn1": "4 F at 2.10 to 2.31 Å [SnF₄, all to one side, with angles of 77 to 153°]", "Sn2": "3 F (1 at 2.07, 1 at 2.17 and 1 at 2.23 Å) and 1 O at 2.51 Å [SnF₃O, all to one side, with angles of 67 to 139°]", "Sn3": "4 F (3 at 2.08 to 2.22 and 1 at 2.72 Å) and 1 O at 2.38 Å [1 more F at 3.03 Å]", "Sn4": "6 F (4 at 2.06 to 2.43 and 2 at 2.85 to 2.89 Å)", "Sn5": "3 F (1 at 2.05, 1 at 2.13 and 1 at 2.16 Å) [SnF₃ trigonal pyramid]", "Sn6": "5 F (4 at 2.12 to 2.34 and 1 at 2.75 Å)", "Ta": "1 O at 1.82 Å and 5 F (2 at 1.92, 2 at 1.94 and 1 at 2.06 Å) [TaOF₅ octahedron, angles 81 to 98°]", "O": "1 Ta at 1.82 Å and 2 Sn at 2.38 and 2.51 Å", "F1": "3 Sn (1 at 2.17, 1 at 2.18 and 1 at 2.75 Å, the nearest two 116° apart)", "F2, F3, F10, F11, F13, F14 and F15": "2 Sn at 2.07 to 2.31 Å (123 to 143° apart)", "F4 and F6": "1 Ta at 1.94 to 2.06 Å and 1 Sn at 2.43 to 2.72 Å (Ta–F–Sn 143 to 155°)", "F5 and F7": "1 Ta at 1.92 Å", "F8": "1 Ta at 1.94 Å and 1 Sn at 2.85 Å (Ta–F–Sn 142°)", "F9 and F12": "2 Sn (1 at 2.05 to 2.06 and 1 at 2.31 to 2.34 Å) (132 to 141° apart)"}, "shortest_distances_of_other_pairs_Å": {"Sn–Sn": 3.69, "Sn–Ta": 3.85}, "lowest_mixture_of_other_formulas": [{"formula": "SnF2", "space_group": "Pbcn", "share_of_atoms": 0.717, "formation_energy_eV_per_atom": -2.406, "structure_is_from": "our own calculations"}, {"formula": "SnTaF7", "space_group": "P2_1/m", "share_of_atoms": 0.196, "formation_energy_eV_per_atom": -3.145, "structure_is_by_analogy": true}, {"formula": "TaO2F", "space_group": "P3_121", "share_of_atoms": 0.087, "formation_energy_eV_per_atom": -3.283, "structure_is_from": "our own calculations"}], "energy_above_that_mixture_meV_per_atom": -3}, "notes_on_the_results": {"notes": ["Through its 0 to 1 O and 3 to 6 F, each Sn shares edges with 0 to 2 Sn, and corners with 1 to 4 Sn (Sn–F–Sn 126 to 143°) and 0 to 3 Ta. Through its 1 O and 5 F, Ta shares corners with 6 Sn.", "The formation energy is relative to grey Sn, bcc Ta, O₂ molecules and F₂ molecules.", "The SnF₂ in the mixture lies 4 meV per atom below a measured form, which is in space group C2/c (COD 1523455).", "The relaxed crystal is itself among the listed phases, one built by analogy with a form of Sn₆NbOF₁₅.", "No moments survive from a start with parallel spins.", "The band gap is direct, at a point near k = (0, 0.55, 0). The conduction bands are as low at the zone-boundary point k = (0.5, 0.5, −0.5), to within 0.01 eV. Here k is in the reciprocal axes of the conventional cell."]}, "run_times": {"relaxation_and_ground_state": ["The learned potential PET-MAD, first guess at the structure, which DFT may not use (46 atoms): 17 s on 4 vCPUs (AMD EPYC).", "r²SCAN single point (46 atoms, 18 k-points, spin-polarised): 33 s on 16 vCPUs (AMD EPYC).", "r²SCAN single point (46 atoms, 12 k-points): 32 s on 4 vCPUs (AMD EPYC).", "r²SCAN relaxation, 2 runs (46 atoms): 42 s (50 k-points, 2 steps) and 60 s (18 k-points, 11 steps) on 16 vCPUs (AMD EPYC).", "r²SCAN single point with band energies, 3 runs (46 atoms, 15 k-points): from 25 s (bands at 15 k-points) to 58 s (bands at 58 k-points) on 16 vCPUs (AMD EPYC), summing to 2.1 min.", "r²SCAN+SOC single point with band energies (46 atoms, 12 k-points, bands at 13 k-points): 80 s on 16 vCPUs (AMD EPYC).", "Together these used 94 vCPU-minutes."]}}